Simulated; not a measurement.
{"formula": "Ba2LaBiO6", "space_group": "C2/m", "property": "point defect", "of": {"defect": "Bi vacancy"}, "method": {"name": "HSE06 supercell at one k-point, with the atoms held where r²SCAN left them after a search in PBEsol, and corrected for its size", "program": "VASP 6.6.1, with our DFT code for the band gap and the permittivities, and pydefect 0.10.1 for the correction", "known_error": "This sort of defect wasn't checked systematically, but donors' levels deeper than 0.1 eV were 0.3 eV from measured ones on average, and anion vacancies' 0.5 eV."}, "notes": ["Charges from +3 to −5 were calculated, in a supercell of 60 atoms whose images lie 10.7 Å apart. There, at one mean-value k-point, away from Γ, VASP relaxed 78 defect structures with PBEsol, and then, with r²SCAN, the best at each charge that the defect held. A relaxation stops, often at its first step in the second functional, once it is predicted to gain under 4 meV more in the first or 8 meV in the second, and that gain is counted. One that runs out of steps may have up to 50 meV left. The size correction (after Kumagai and Oba) uses a static permittivity of 19 to 29 by axis.", "The remaining notes are on the crystal's structure and ground state.", "The gap in r²SCAN is typically 20 to 30% too narrow, by our tests."], "caution": "Some of these results are doubtful; see the notes after them.", "values": {"stable_charges": null, "transition_levels": null}, "structure": {"cell": {"a": 10.715, "b": 6.205, "c": 6.27, "beta": 125.11}, "sites": [["Ba", "4i", 0.2475, 0, 0.739], ["La", "2a", 0, 0, 0], ["Bi", "2d", 0, 0.5, 0.5], ["O", "4i", 0.266, 0, 0.1887], ["O", "8j", 0.043, 0.2613, 0.3099]], "relaxed_in": "r²SCAN", "starting_structure": "a calculated one from the Materials Project"}, "ground_state": {"method": "r²SCAN", "program": "our DFT code", "energy_above_hull_meV_per_atom": 0, "magnetic_order": "none"}, "notes_on_the_results": {"notes": ["VASP then ran HSE06 on nine of the defect's structures and on the perfect cell, with the atoms held. Those are the states that were stable in r²SCAN or might become so, and the hybrid hasn't tested any other charge. The valence-band top is the perfect cell's highest level, moved by r²SCAN's step from its k-point to the true top, and the gap of 3.5 eV is HSE06's by our DFT code. These values leave out spin–orbit coupling, which narrows the ground state's gap by 0.03 eV.", "Its levels in HSE06 aren't settled, since not every run finished soundly.", "Counting from the valence-band top, the study from r²SCAN's energies, in the same gap, has (+3/+2) at 0.87 eV; (+2/−1) at 2.02 eV; (−1/−3) at 2.34 eV; (−3/−5) at 2.51 eV. Not all of that study's levels are settled.", "These further numbers aren't settled. By HSE06's own states, at +3, +2, +1, 0, −1, −2, −3 and −5, (+3/+2) lies 0.80 eV above the valence-band top, (+2/−1) lies 1.42 eV below the conduction-band bottom, (−1/−3) lies 1.12 eV below the conduction-band bottom and (−3/−5) lies 0.93 eV below the conduction-band bottom."]}, "run_times": {"this_property": ["Our DFT code, r²SCAN single point (10 atoms, 60 k-points): 8 s on 4 vCPUs (AMD EPYC).", "Our DFT code, HSE06 single point with band energies (10 atoms, 60 k-points, bands at 6 k-points): 86 s on 16 vCPUs (AMD EPYC).", "Our DFT code, r²SCAN single point with band energies (10 atoms, 5×5×5 k-mesh, bands at 4 k-points): 12 s on 4 vCPUs (AMD EPYC).", "Our DFT code, r²SCAN DFPT Γ-point phonons, permittivity and Born charges with their ground state (10 atoms, 96 k-points, further k-points of its own for the field's response): 30 s on 16 vCPUs (AMD EPYC).", "pydefect, finite-size charge corrections, 96 runs: 2 to 5 s each on 4 vCPUs, summing to 4.4 min.", "Its runs, timed or not, include those on the perfect crystal, and the semilocal search for the defect's structures."]}}